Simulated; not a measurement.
{"formula": "Pt3Sb", "space_group": "Cmmm", "property": "Mössbauer parameters", "of": {"nucleus": "121Sb"}, "method": {"name": "r²SCAN", "program": "dft", "known_error": "In our tests its isomer shifts missed 16 measured ones by 0.5 mm/s on average, and its quadrupole couplings missed 83 measured ones of various elements, three of them Sb's, by 10% in the median."}, "notes": ["The parameters are for atoms at rest. Velocities are for the γ ray of 37.13 keV. The coupling is eQVzz, for the ground level's tabulated quadrupole moment Q of −543 mb (Stone, IAEA, INDC(NDS)-0833, 2021).", "The isomer shift is against InSb, from the density at the nucleus by a straight line that is fitted to the measured shifts of 16 sites. In our tests that line put InSb itself at +0.47 mm/s, and not at zero. How well it ranks similar crystals hasn't been tested.", "Spin–orbit coupling is left out, which can move the gradients at and beside Pt and Sb. In our tests it moved some heavy elements' by next to nothing, and Bi's in Bi₂Se₃ by over half."], "structure": {"cell": {"a": 5.455, "b": 6.98, "c": 3.567}, "sites": [["Pt", "2a", 0, 0, 0], ["Pt", "4f", 0.25, 0.25, 0.5], ["Sb", "2b", 0.5, 0, 0]], "relaxed_in": "r²SCAN", "starting_structure": "a calculated one from the Alexandria database"}, "values": {"sites": {"Sb": {"isomer_shift_mm_per_s": -0.03, "quadrupole_coupling_mm_per_s": 1.74, "Vzz_1e21_V_per_m2": -3.97, "asymmetry": 0.24, "Vzz_axis": "along a (towards a neighbouring Pt)"}}}, "ground_state": {"method": "r²SCAN", "program": "dft", "energy_above_hull_meV_per_atom": 122, "magnetic_order": "none"}, "notes_on_the_results": {"notes": ["By Löwdin's projections, Sb's valence shell holds 1.69 s and 3.08 p electrons, of which the p orbital along the axis of Vzz holds 1.03 electrons, and the two across it 1.02 each on average. These counts move charge from anions to cations, so they compare only between sites with like neighbours, and to about 0.03 electron. In our tests an imbalance of under 0.2 electron followed the gradient poorly. In a few test crystals an s electron was worth about −19 mm/s of shift, and a p electron +1.", "The remaining notes are on the crystal's structure and ground state.", "Another structure of this formula, one from the Materials Project in space group I4/mmm, lies 43 meV per atom below the crystal."]}, "run_times": {"this_property": ["r²SCAN single point with electric field gradients, 2 runs (4 atoms): 12 s (5,850 k-points) and 26 s (14,994 k-points) on 16 vCPUs (Intel Xeon).", "r²SCAN single point (4 atoms, 3,072 k-points): 28 s on 4 vCPUs (Intel Xeon).", "Together these used 12 vCPU-minutes."]}}